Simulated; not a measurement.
{"formula": "LaNi4B4", "space_group": "P4_2/n", "property": "relaxed structure and formation energy", "method": {"name": "r²SCAN", "program": "dft", "known_error": "On alloys and other crystals with few anions or none in our tests, it missed measured formation enthalpies by 0.05 eV per atom and volumes by 1.5% on average. Its competing phases and elements may have used any of our builds. Put on one zero, their energies agreed within 0.13 meV per atom in nine of ten, but about one magnetic run in fifty ended in another state."}, "notes": ["A learned potential took the relaxation's first steps, and DFT finished it. No distortion of lower symmetry was looked for, except any that an order of spins or orbitals brings, so the crystal may be unstable against one.", "The hull is built from a list of measured and predicted phases of these elements, in the same method. Most of those were relaxed by a learned potential and then loosely by DFT, which in a few left the potential's cell as it was.", "In our tests the cohesive energies of 22 transition metals missed by 0.4 eV per atom on average, and a compound carries its elements' errors in proportion.", "The states at the Fermi level are averaged over about 0.1 eV.", "The formation energy is relative to double hcp La, ferromagnetic fcc Ni and α-rhombohedral B.", "Our list of phases has no other structure of this formula, so none was compared."], "values": {"formation_energy_eV_per_atom": -0.402, "energy_above_hull_meV_per_atom": 80, "cohesive_energy_eV_per_atom": 5.66, "band_gap_eV": 0.0, "states_at_fermi_level_per_eV_per_atom": 0.33, "unenhanced_sommerfeld_coefficient_mJ_per_K2_per_mol_of_atoms": 0.77, "density_g_per_cm3": 7.05, "volume_Å3_per_atom": 10.91, "magnetic_order": "none", "dimensions_of_bonding": 3, "is_polar": false, "nearest_neighbours_Å": {"B–B": 1.76, "Ni–B": 2.01, "La–B": 2.88}, "neighbours": {"La": "12 B (4 at 2.88, 4 at 2.89 and 4 at 3.28 Å), 12 Ni (4 at 3.09, 4 at 3.15 and 4 at 3.45 Å) and 2 La at 3.66 Å", "Ni": "4 B (2 at 2.01, 1 at 2.02 and 1 at 2.06 Å), 5 Ni (1 at 2.56 and 4 at 2.58 Å) and 2 La at 3.09 and 3.15 Å [1 more B at 2.65 Å]", "B": "1 B at 1.76 Å, 4 Ni (2 at 2.01, 1 at 2.02 and 1 at 2.06 Å) and 3 La (1 at 2.88, 1 at 2.89 and 1 at 3.28 Å)"}, "lowest_mixture_of_other_formulas": [{"formula": "LaNi12B6", "space_group": "Cmc2_1", "share_of_atoms": 0.501, "formation_energy_eV_per_atom": -0.407, "structure_is_from": "the Materials Project"}, {"formula": "La2NiB10", "space_group": "Pbam", "share_of_atoms": 0.328, "formation_energy_eV_per_atom": -0.623, "structure_is_by_analogy": true}, {"formula": "LaNi3B", "space_group": "Imma", "share_of_atoms": 0.172, "formation_energy_eV_per_atom": -0.433, "structure_is_from": "the Materials Project"}], "energy_above_that_mixture_meV_per_atom": 80}, "structure": {"origin_choice": 2, "cell": {"a": 7.323, "c": 3.661}, "sites": [["La", "2a", 0.25, 0.25, 0.25], ["Ni", "8g", 0.1045, 0.6528, 0.1626], ["B", "8g", 0.0404, 0.9198, 0.1604]], "relaxed_in": "r²SCAN", "before_relaxation": {"source": "a calculated one from the Alexandria database", "space_group": "P4_2/n", "origin_choice": 2, "cell": {"a": 7.332, "c": 3.711}, "sites": [["La", "2a", 0.25, 0.25, 0.25], ["Ni", "8g", 0.1038, 0.6506, 0.1579], ["B", "8g", 0.0411, 0.9197, 0.1562]]}}, "notes_on_the_results": {"notes": ["No lower state came from starting with parallel spins."]}, "run_times": {"relaxation_and_ground_state": ["The learned potential PET-OMat, first guess at the structure, which DFT may not use (18 atoms): 12 s on 4 vCPUs (AMD EPYC).", "r²SCAN single point, 2 runs (18 atoms): 14 s (160 k-points, light settings) and 28 s (48 k-points, spin-polarised) on 4 vCPUs (Intel Xeon).", "r²SCAN single point, 3 runs (18 atoms): from 10 s to 16 s (both of those: 160 k-points, spin-polarised, light settings) on 16 vCPUs (Intel Xeon), summing to 39 s.", "r²SCAN relaxation (18 atoms, 192 k-points, 6 steps): 13 s on 16 vCPUs (Intel Xeon).", "r²SCAN single point with band energies (18 atoms, 216 k-points, bands at 176 k-points): 18 s on 16 vCPUs (Intel Xeon).", "Together these used 22 vCPU-minutes."]}}